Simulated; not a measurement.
{"formula": "Ga2Te5", "space_group": "Cmc2_1", "property": "point defect", "of": {"defect": "Te vacancy", "site": ["Te", "4a", 0, 0.1442, 0.5707]}, "method": {"name": "DD-RSH-CAM supercell at one k-point, with the atoms held where r²SCAN+rVV10 left them after a search in PBEsol, and corrected for its size", "program": "VASP 6.6.1, with our DFT code for the band gap and the permittivities, and pydefect 0.10.1 for the correction", "known_error": "Seven anion vacancies' levels were 0.2 eV from measured ones on average."}, "notes": ["VASP then ran DD-RSH-CAM on four of the defect's structures and on the perfect cell, with the atoms held. Those are the states that were stable in r²SCAN or might become so, and the hybrid hasn't tested any other charge. The valence-band top is the perfect cell's highest level, moved by r²SCAN's step from its k-point to the true top, and the gap of 1.3 eV is DD-RSH-CAM's by our DFT code. These values leave out spin–orbit coupling, which narrows the ground state's gap by 0.06 eV. DD-RSH-CAM's share of exact exchange falls from 100% at short range to 8% at long range, which is the inverse of the crystal's electronic permittivity, and is half way between at 0.4 Å.", "Only the nearest neighbours are listed, so longer bonds may be left out.", "The remaining notes are on the crystal's structure and ground state.", "Without spin–orbit coupling, a narrow gap in r²SCAN+rVV10 of a compound of Sb, Te, Hg or Tl can be too wide as well as too narrow."], "caution": "The crystal's structure or ground state is in some doubt; see the notes after the results.", "values": {"host_band_gap_eV": 1.28, "stable_charges": [2, 0, -1, -2], "further_charges_may_be_stable": true, "transition_levels": [{"charges": "+2/0", "above_valence_band_eV": 0.08, "below_conduction_band_eV": 1.2}, {"charges": "0/-1", "above_valence_band_eV": 1.04, "below_conduction_band_eV": 0.23}, {"charges": "-1/-2", "above_valence_band_eV": 1.28, "below_conduction_band_eV": 0.0}]}, "structure": {"cell": {"a": 4.163, "b": 16.073, "c": 13.551}, "sites": [["Ga", "4a", 0, 0.0042, 0], ["Ga", "4a", 0, 0.3868, 0.343], ["Te", "4a", 0, 0.014, 0.802], ["Te", "4a", 0, 0.1442, 0.5707], ["Te", "4a", 0, 0.239, 0.2692], ["Te", "4a", 0, 0.3083, 0.9193], ["Te", "4a", 0, 0.3969, 0.5416]], "relaxed_in": "r²SCAN+rVV10", "starting_structure": "a guess, made by putting other elements into another crystal's structure, and relaxing or resizing it with learned potentials"}, "ground_state": {"method": "r²SCAN+rVV10", "program": "our DFT code", "energy_above_hull_meV_per_atom": 8, "magnetic_order": "none"}, "notes_on_the_results": {"notes": ["Charges from +2 to −2 were calculated, in a supercell of 56 atoms whose images lie 10.2 Å apart. There, at one mean-value k-point, away from Γ, VASP relaxed 17 defect structures with PBEsol, and then, with r²SCAN+rVV10, the best at each charge that the defect held. A relaxation stops, often at its first step in the second functional, once it is predicted to gain under 4 meV more in the first or 8 meV in the second, and that gain is counted. One that runs out of steps may have up to 50 meV left. The size correction (after Kumagai and Oba) uses a static permittivity of 13 to 92 by axis. Of three sites it is on the one that is lowest at a charge of 0, by 0.07 and 1.11 eV in PBEsol. Its other charges were started only there, and on another site its levels may differ. Of the five sites that Te has, only three were calculated.", "As the Fermi level rises through the gap, the defect's charge goes from +2 to 0, then −1, then −2. (+2/0) lies 0.08 eV above the valence-band top and 1.20 eV below the conduction-band bottom. It takes more than one electron at once, and there the charge +1 lies at most 0.08 eV higher (which is what a free hole adds to the charge of 0), so the size of any negative U isn't known. (0/−1) lies 1.04 eV above the valence-band top and 0.23 eV below the conduction-band bottom. (−1/−2) lies 1.28 eV above the valence-band top and 0.00 eV below the conduction-band bottom.", "Counting from the valence-band top, the study from r²SCAN+rVV10's energies, in HSE06's gap of 1.2 eV, has (0/−2) at 1.03 eV. That puts (0/−2) 0.21 eV below HSE06's conduction-band bottom.", "At a charge of 0, one Ga atom nearby moves 1.1 Å, and then has 5 Te at 2.77 to 3.08 Å. At a charge of −1, with one unpaired electron and 52% of the atoms' spin on two Te, one Ga atom nearby moves 1.1 Å towards the site, and then has 5 Te at 2.77 to 3.10 Å. At a charge of −2, its nearest Ga (at first 2.57 Å away) moves about 0.65 Å inwards, and its 2 nearest Te (at first 3.02 Å away) move about 0.3 Å inwards. At a charge of +2, its nearest Ga (at first 2.57 Å away) moves about 0.35 Å outwards, and its 2 nearest Te (at first 3.02 Å away) move about 0.15 Å outwards.", "At a charge of +2 at least one starting structure didn't settle, or rearranged the whole cell, and is left out. That near the valence-band top, and at so high a charge, (+2/0) may not lie in the gap at all, given the error of the correction for the cell's size. That near the conduction-band bottom, and at so high a charge, (−1/−2) may not lie in the gap at all, given the error of the correction for the cell's size.", "The remaining notes are on the crystal's structure and ground state.", "The crystal lies 8 meV per atom above another structure of this formula, one from the Materials Project in space group I4/m."]}, "run_times": {"this_property": ["Our DFT code, r²SCAN DFPT permittivity and Born charges with their ground state (14 atoms, 81 k-points, 144-point k-mesh for the density and further k-points of its own for the field's response): 1.8 min on 16 vCPUs (AMD EPYC).", "Our DFT code, RPA@r²SCAN dielectric matrix at one q-point with its ground state (14 atoms, 3 k-points, 1,891 empty bands, 150 eV screening cutoff): 1.9 min on 16 vCPUs (AMD EPYC).", "Our DFT code, DD-RSH-CAM single point (14 atoms, 40 k-points): 3.8 min on 32 vCPUs (Intel Xeon).", "Our DFT code, DD-RSH-CAM's screened stand-in single point with band energies (14 atoms, 40 k-points, bands at 5 k-points): 7.0 min on 32 vCPUs (Intel Xeon).", "Our DFT code, r²SCAN single point, 2 runs (14 atoms): 18 s (24 k-points) and 36 s (96 k-points) on 4 vCPUs (AMD EPYC).", "Our DFT code, r²SCAN single point with band energies, 2 runs (14 atoms, 24 k-points): 16 s (bands at 34 k-points) and 19 s (bands at 52 k-points) on 16 vCPUs (AMD EPYC).", "Our DFT code, HSE06 single point with band energies (14 atoms, 40 k-points, bands at 5 k-points): 3.9 min on 32 vCPUs (AMD EPYC).", "Our DFT code, r²SCAN single point with band energies (14 atoms, 81 k-points, bands at 4 k-points): 33 s on 4 vCPUs (AMD EPYC).", "Our DFT code, r²SCAN DFPT Γ-point phonons, permittivity and Born charges with their ground state (14 atoms, 81 k-points, 144-point k-mesh for the density and further k-points of its own for the field's response): 4.2 min on 16 vCPUs (AMD EPYC).", "pydefect, finite-size charge corrections, 18 runs: 2 to 4 s each on 4 vCPUs, summing to 51 s.", "Its runs, timed or not, include those on the perfect crystal, and the semilocal search for the defect's structures."]}}